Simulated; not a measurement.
{"formula": "BaBiO2(NO3)", "space_group": "Cm", "property": "elastic stiffness", "method": {"name": "r²SCAN, from the stresses under small strains with the atoms relaxed, at 0 K", "program": "dft", "known_error": "In our tests of r²SCAN on semiconductors and insulators without moments, the bulk modulus was typically 6% from the measured one (167 crystals), and the shear modulus 4%, mostly too high (57)."}, "notes": ["The values leave out spin–orbit coupling."], "caution": "Some of these results are doubtful; see the notes after them.", "values": {"bulk_modulus_GPa": null, "shear_modulus_GPa": null, "young_modulus_GPa": null, "poisson_ratio": null, "elastically_stable": null, "elastic_constants_GPa": null, "density_g_per_cm3": 5.49}, "structure": {"cell": {"a": 5.741, "b": 15.435, "c": 6.007, "beta": 89.42}, "sites": [["Ba", "4b", 0, 0.1521, 0], ["Bi", "4b", 0.0066, 0.3138, 0.4985], ["N", "2a", 0.0237, 0, 0.5332], ["N", "2a", 0.5406, 0, 0.0296], ["O", "2a", -0.0719, 0, 0.7236], ["O", "2a", 0.7212, 0, 0.1454], ["O", "4b", 0.071, 0.0705, 0.4418], ["O", "4b", 0.2577, 0.2503, 0.7216], ["O", "4b", 0.2558, 0.2486, 0.2758], ["O", "4b", 0.4527, 0.0707, -0.0281]], "relaxed_in": "r²SCAN", "starting_structure": "a calculated one from the Materials Project"}, "ground_state": {"method": "r²SCAN", "program": "dft", "energy_above_hull_meV_per_atom": 0, "magnetic_order": "none"}, "notes_on_the_results": {"notes": ["A strain of about 1% moves atoms by up to 1.03 Å, too far for the stresses to be taken as linear in it, so there are no reliable elastic constants. The crystal is very soft along that motion, or unstable. Atoms of the site O6, counting that element's sites in the structure's order, move furthest, one of them roughly along [2−10], under the strain ε₂ = −1%, ε₄ = +1.5% (x along a and y in the plane of a and b).", "A linear fit to the stresses all the same gives, in GPa, C₁₁ = 99.0, C₁₂ = 19.0, C₁₃ = 18.4, C₂₂ = 41.3, C₂₃ = 19.8, C₃₃ = 75.4, C₄₄ = 8.1, C₅₅ = 12.4, C₆₆ = 16.9, C₁₅ = 2.1, C₂₅ = −0.4, C₃₅ = −1.5, C₄₆ = −5.7 (atoms relaxed under strains of about 1%, x along a and y in the plane of a and b). Hill's mean of those gives a bulk modulus of 34.6 GPa and a shear modulus of 15.1 GPa. These numbers may be far off, and don't count as results.", "The remaining notes are on the crystal's structure and ground state.", "The crystal's relaxation moved far from the starting structure.", "Without spin–orbit coupling, a wide gap in r²SCAN of an oxide of Bi is typically within about 10% of the measured edge of absorption."]}, "run_times": {"this_property": ["r²SCAN relaxation in a fixed cell for the elastic constants, 2 runs (16 atoms, 72 k-points, 6 steps): 46 to 66 s each on 4 vCPUs.", "r²SCAN relaxation in a fixed cell for the elastic constants, 3 runs (16 atoms, 72 k-points): from 11 s (5 steps) to 40 s (8 steps) on 16 vCPUs, summing to 73 s.", "r²SCAN relaxation in a fixed cell for the elastic constants, 3 runs (16 atoms, 72 k-points): from 6 s (10 steps) to 7 s (16 steps) on one H100 GPU, summing to 19 s.", "Together these used 27 vCPU-minutes and 19 s of an H100."]}}